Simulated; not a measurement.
{"formula": "C10H24Br2GeP2", "space_group": "C2/c", "property": "orbital make-up of the electronic states", "method": {"name": "r²SCAN+rVV10, with Löwdin's projections of the states", "program": "our DFT code", "known_error": "In our tests on 61 crystals, our DFT code and VASP agreed within 0.05 eV on a centre and 1 point on a share nine times in ten, but another choice of orbitals often changes a share by 10 to 60% of itself, and typically moves a centre by 0.1 eV, or by 0.3 for an early metal's d and 0.7 for a metal's p."}, "notes": ["Our DFT code projects the states on free atoms' orbitals, made orthogonal by Löwdin's method, and our own script averages over energy, so counts and shares are approximate.", "A shell's centre is the mean energy of the middle 80% of its filled states, over all its element's atoms, and its marks are the means around their 10% and 90% points. Its count includes its share of the bonds, so a formally empty shell has one too.", "Energies are from the valence-band top, and states are counted down to −12 eV, or −17 for Ge 4s, Ge 4p, C 2p, P 3p and Br 4p. A shell may have gaps between its marks, so its centre is a mean and needn't be a level. Weight in a distant band can pull a mark far out, and the centre too.", "The shares of the highest filled and the lowest empty state are means over any states that are degenerate with them. Those within 0.3 eV can differ, since a flatter band nearby can outweigh that state.", "The rest of the states lies in shells that aren't named, such as most elements' outer s, or in no orbital, as between the atoms.", "These states are calculated without spin–orbit coupling, which would split Br 4p.", "The remaining notes are on the crystal's structure and ground state.", "In a crystal of molecules, the gap in r²SCAN+rVV10 was typically 35 to 45% narrower than by G₀W₀ in our tests."], "structure": {"cell": {"a": 11.805, "b": 10.43, "c": 13.703, "beta": 114.27}, "sites": [["Ge", "4e", 0, 0.0209, 0.25], ["C", "8f", 0.0044, 0.1817, 0.018], ["C", "8f", 0.0091, 0.3454, 0.3088], ["C", "8f", 0.0429, 0.2883, 0.9621], ["C", "8f", 0.2246, 0.2275, 0.2119], ["C", "8f", 0.21, 0.3876, 0.8105], ["P", "8f", 0.0581, 0.1996, 0.1624], ["H", "8f", -0.0095, 0.2643, 0.6228], ["H", "8f", -0.0027, 0.3805, 0.5313], ["H", "8f", 0.0343, 0.4293, 0.173], ["H", "8f", 0.0424, 0.0902, 0.0061], ["H", "8f", 0.0964, 0.1713, 0.5138], ["H", "8f", 0.1076, 0.347, 0.3636], ["H", "8f", 0.1434, 0.2993, 0.9935], ["H", "8f", 0.1098, 0.3716, 0.7765], ["H", "8f", 0.2382, 0.3148, 0.1734], ["H", "8f", 0.2274, 0.474, 0.7737], ["H", "8f", 0.2592, 0.2451, 0.298], ["H", "8f", 0.2598, 0.095, 0.104], ["Br", "8f", 0.2265, 0.0471, 0.4204]], "relaxed_in": "r²SCAN+rVV10", "starting_structure": "a measured one from the Crystallography Open Database"}, "values": {"filled_shells": {"Ge 4s": {"electrons_per_atom": 1.8, "centre_eV": -5.77, "lower_mark_eV": -10.1, "upper_mark_eV": -0.1}, "Ge 4p": {"electrons_per_atom": 2.2, "centre_eV": null, "lower_mark_eV": null, "upper_mark_eV": -0.2}, "C 2p": {"electrons_per_atom": 3.4, "centre_eV": null, "lower_mark_eV": null, "upper_mark_eV": -2.9}, "P 3p": {"electrons_per_atom": 2.8, "centre_eV": null, "lower_mark_eV": null, "upper_mark_eV": -1.6}, "H 1s": {"electrons_per_atom": 0.7, "centre_eV": -5.49, "lower_mark_eV": -10.6, "upper_mark_eV": -3.0}, "Br 4p": {"electrons_per_atom": 5.6, "centre_eV": -1.12, "lower_mark_eV": -2.6, "upper_mark_eV": -0.4}}, "shares_within_0.3_eV_of_the_valence_band_top_percent": {"Br 4p": 54, "Ge 4s": 17, "Ge 4p": 16, "P 3p": 5, "C 2p": 3, "H 1s": 1, "the rest": 2}, "shares_within_0.3_eV_of_the_conduction_band_bottom_percent": {"Ge 4p": 42, "P 3p": 15, "Br 4p": 9, "C 2p": 7, "H 1s": 6, "Ge 4s": 1, "the rest": 20}, "shares_of_the_highest_filled_state_percent": {"Br 4p": 56, "Ge 4s": 17, "Ge 4p": 16, "P 3p": 5, "C 2p": 3, "H 1s": 1, "the rest": 2}, "shares_of_the_lowest_empty_state_percent": {"Ge 4p": 40, "Br 4p": 14, "P 3p": 11, "H 1s": 8, "C 2p": 8, "the rest": 19}}, "ground_state": {"method": "r²SCAN+rVV10", "program": "our DFT code", "energy_above_hull_meV_per_atom": 43, "magnetic_order": "none"}, "notes_on_the_results": {"notes": ["Part of Ge 4p lies far down, among the s bands, which pull its lower mark down to −9.2 eV, and can pull its centre too, which comes out at −2.26 eV, so neither is given as a value.", "Part of C 2p lies far down, among the s bands, which pull its lower mark down to −9.0 eV, and can pull its centre too, which comes out at −5.14 eV, so neither is given as a value.", "Part of P 3p lies far down, among the s bands, which pull its lower mark down to −12.6 eV, and can pull its centre too, which comes out at −5.01 eV, so neither is given as a value."]}, "run_times": {"this_property": ["Our DFT code, r²SCAN+rVV10 single point with density of states (78 atoms, 4×4×4 k-mesh, 8×8×8 k-mesh for the density of states): 3.0 min on 16 vCPUs (AMD EPYC)."]}}